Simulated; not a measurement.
{"formula": "Ti2CuAl", "space_group": "P4/mmm", "property": "Bader charges", "method": {"name": "r²SCAN, with Bader's analysis of the density", "program": "our DFT code", "known_error": "In our tests on over 100 crystals, our DFT code's and VASP's mean charges of an element differed by 0.01 e in the median, and by about 0.3 e at most, in perchlorates, where our DFT code's match a calculation with all the electrons."}, "notes": ["A Bader charge is not an oxidation state: in a salt it's usually smaller, and in an alloy it also counts how the atoms share the space.", "Our own script averages the atoms' charges, and gives any maximum of the density on a bond between two like atoms of a non-metal or metalloid to those atoms.", "Electrons between the atoms, as in an electride, count as an atom's unless the density has a maximum there.", "The remaining notes are on the crystal's structure and ground state.", "r²SCAN can give a metal moments that are too large, or that the real one lacks, and can choose the wrong order."], "caution": "The crystal's structure or ground state is in some doubt; see the notes after the results.", "values": {"mean_charges_e": {"Ti": 0.94, "Cu": -1.49, "Al": -0.39}, "mean_basin_volumes_Å3": {"Ti": 12.1, "Cu": 19.4, "Al": 16.9}}, "structure": {"cell": {"a": 3.88, "c": 4.025}, "sites": [["Ti", "2e", 0, 0.5, 0.5], ["Cu", "1a", 0, 0, 0], ["Al", "1c", 0.5, 0.5, 0]], "relaxed_in": "r²SCAN", "starting_structure": "a calculated one from the Alexandria database"}, "ground_state": {"method": "r²SCAN", "program": "our DFT code", "energy_above_hull_meV_per_atom": 38, "magnetic_order": "ferromagnetic", "kind_of_order_is_decided_in_this_method": false}, "notes_on_the_results": {"notes": ["The remaining notes are on the crystal's structure and ground state.", "The magnetic order is undecided, since the lowest states are too close to rank with confidence."]}, "run_times": {"this_property": ["Our DFT code, r²SCAN single point with Bader charges (4 atoms, 3,456 k-points, spin-polarised): 2.0 min on 4 vCPUs (Intel Xeon)."]}}